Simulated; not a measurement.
{"formula": "Au3Sb2F18", "space_group": "P2_1/c", "property": "effective masses", "method": {"name": "r²SCAN+rVV10 without spin–orbit coupling or phonons, as the bare bands' conductivity masses, averaged over each edge's carriers at 300 K", "program": "The DFT code and BoltzTraP2 26.3.1", "known_error": "We have no test on magnets or on bands as narrow as its electrons' and holes', whose masses depend strongly on the functional, and whose real carriers often hop as small polarons."}, "notes": ["The layers lie in the bc plane.", "A carrier's mass is the harmonic mean over directions.", "The distance to the next band is the least at one k-point, among the states within 0.1 eV of the edge.", "Spin–orbit coupling on its heavy atoms can change the masses markedly.", "The moments are held in their order, which a real crystal may have lost at 300 K. Another order, even of nearly the same energy, can halve or double a heavy mass.", "Values are capped at 50 mₑ. A heavier mass is only rough, and the interpolation's noise can make it far too light.", "Coordinates of k are in the reciprocal axes of the conventional cell.", "The remaining notes are on the crystal's structure and ground state.", "Without a U, the gap in r²SCAN+rVV10 of a compound with moments on an open d shell can be several times too narrow.", "With spin–orbit coupling a gap in r²SCAN+rVV10 is usually too narrow, so it needn't be nearer the real one than the gap without.", "r²SCAN+rVV10 can choose the wrong magnetic order, or give one to a crystal that really has none."], "caution": "Some of these results are doubtful; see the notes after them.", "structure": {"cell": {"a": 8.92, "b": 8.259, "c": 9.892, "beta": 118.49}, "sites": [["Au", "2a", 0, 0, 0], ["Au", "4e", 0.1706, 0.1696, 0.3672], ["Sb", "4e", 0.3638, 0.6247, 0.2259], ["F", "4e", 0.0948, 0.2107, 0.6836], ["F", "4e", 0.1393, 0.5241, 0.7435], ["F", "4e", 0.1674, 0.6296, 0.2518], ["F", "4e", 0.1972, 0.1324, 0.9859], ["F", "4e", 0.225, 0.03, 0.5497], ["F", "4e", 0.2588, 0.7151, 0.5737], ["F", "4e", 0.4356, 0.0609, 0.8481], ["F", "4e", 0.4588, 0.1026, 0.3233], ["F", "4e", 0.4819, 0.728, 0.8856]], "relaxed_in": "r²SCAN+rVV10", "starting_structure": "a measured one from the Crystallography Open Database"}, "values": {"electron_mass_mₑ": 17, "electron_masses_by_direction_mₑ": {"along b": 10, "along c": 12, "normal to the bc plane": "over 50"}, "electron_mass_within_layers_mₑ": 11, "electron_density_of_states_mass_mₑ": 13, "effective_density_of_conduction_states_at_300_K_per_cm3": 1.2e+21, "conduction_bottom_at": "zone-boundary point k = (0, 0.5, 0.5)", "distance_to_the_next_conduction_band_of_its_spin_eV": 0.51, "hole_mass_mₑ": "over 50", "hole_masses_by_direction_mₑ": {"along c": "over 50", "along b": "over 50", "normal to the bc plane": "over 50"}, "hole_mass_within_layers_mₑ": "over 50", "hole_density_of_states_mass_mₑ": 20, "effective_density_of_valence_states_at_300_K_per_cm3": 2.2e+21, "valence_top_at": "zone-boundary point k = (0.5, 0.5, −0.5)", "distance_to_the_next_valence_band_of_its_spin_eV": 0.51}, "ground_state": {"method": "r²SCAN+rVV10", "program": "dft", "energy_above_hull_meV_per_atom": 0, "magnetic_order": "antiferromagnetic"}, "notes_on_the_results": {"notes": ["Electrons, whose edge lies at the zone-boundary point k = (0, 0.5, 0.5): 10.5 mₑ along b, 11.7 along c and 1100 normal to the bc plane, with a harmonic mean of 16.5. Within the layers the mass runs from 10.5 mₑ along b to 11.7 along c, with a harmonic mean of 11.1. Their density-of-states mass, with all bands and valleys, is 12.8 mₑ. At the edge's own wavevector, the next band of its spin lies 0.62 eV higher. Among the states within 0.1 eV of the edge, that vertical distance falls to about 0.51 eV.", "The valence band comes within 0.02 eV of its top at the zone-boundary point k = (0, 0.5, 0.5) too.", "Holes, whose edge lies at the zone-boundary point k = (0.5, 0.5, −0.5): 120 mₑ along c, 630 along b and 3200 normal to the bc plane, with a harmonic mean of 290. Within the layers the mass runs from 120 mₑ along c to 620 along b, with a harmonic mean of 200. Their band comes within 0.02 eV of that edge at the zone-boundary point k = (0, 0.5, 0.5), where the gap counts as direct. Their density-of-states mass, with all bands and valleys, is 19.6 mₑ. At the edge's own wavevector, the next band of its spin lies 0.55 eV lower. Among the states within 0.1 eV of the edge, that vertical distance falls to about 0.51 eV.", "The gap of these bands, 1.19 eV, is well under HSE06's, 2.69, so their edges may be other states than the real ones, or have other shapes.", "The remaining notes are on the crystal's structure and ground state.", "The ground state's band edges weren't searched for again with spin–orbit coupling, so its gap with that may be too wide."]}, "run_times": {"this_property": ["r²SCAN+rVV10 single point with band energies, 7 runs (46 atoms, 72 k-points, spin-polarised): from 90 s (bands at 46 k-points) to 4.6 min (bands at 160 k-points) on 16 vCPUs (AMD EPYC), summing to 19 min.", "BoltzTraP2, band interpolation and Boltzmann transport (46 atoms, 4 bands, 308 irreducible k-points): 2 s on 4 vCPUs (AMD EPYC).", "Together these used 5.2 vCPU-hours."]}}